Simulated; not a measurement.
{"formula": "Ba3MoO6", "space_group": "R-3", "property": "orbital make-up of the electronic states", "method": {"name": "r²SCAN, with Löwdin's projections of the states", "program": "our DFT code", "known_error": "In our tests on 61 crystals, our DFT code and VASP agreed within 0.05 eV on a centre and 1 point on a share nine times in ten, but another choice of orbitals often changes a share by 10 to 60% of itself, and typically moves a centre by 0.1 eV, or by 0.3 for an early metal's d and 0.7 for a metal's p."}, "notes": ["Our DFT code projects the states on free atoms' orbitals, made orthogonal by Löwdin's method, and our own script averages over energy, so counts and shares are approximate.", "A shell's centre is the mean energy of the middle 80% of its filled states, over all its element's atoms, and its marks are the means around their 10% and 90% points. Its count includes its share of the bonds, so a formally empty shell has one too.", "What a shell has below the lowest energy that is counted, as in the 2s bands of N, O and F, is left out, so its count can be short.", "Energies are from the valence-band top, and states are counted down to −12 eV, or −17 for Ba 5p. A shell may have gaps between its marks, so its centre is a mean and needn't be a level. Weight in a distant band can pull a mark far out, and the centre too.", "The shares of the highest filled and the lowest empty state are means over any states that are degenerate with them. Those within 0.3 eV can differ, since a flatter band nearby can outweigh that state.", "The rest of the states lies in shells that aren't named, such as most elements' outer s, or in no orbital, as between the atoms. Most metals' empty p shells aren't projected on, so their neighbours' counts and shares take in part of that weight.", "The empty d shell of Ba is projected on for the shares, and not for the counts.", "The d shell of Ba is wide enough to take in part of the neighbours' states, so its weight in the filled states can be too high.", "These states are calculated without spin–orbit coupling, which would split Ba 5p.", "The remaining notes are on the crystal's structure and ground state.", "The gap in r²SCAN is typically 20 to 30% too narrow, by our tests."], "values": {"filled_shells": {"Ba 5p": {"electrons_per_atom": 5.9, "centre_eV": -10.6, "lower_mark_eV": -11.0, "upper_mark_eV": -9.5}, "Mo 4d": {"electrons_per_atom": 3.4, "centre_eV": -3.58, "lower_mark_eV": -4.1, "upper_mark_eV": -3.1}, "O 2p": {"electrons_per_atom": 5.1, "centre_eV": -1.59, "lower_mark_eV": -3.8, "upper_mark_eV": -0.3}}, "shares_within_0.3_eV_of_the_valence_band_top_percent": {"O 2p": 93, "Ba 5d": 3, "the rest": 4}, "shares_within_0.3_eV_of_the_conduction_band_bottom_percent": {"Mo 4d": 57, "O 2p": 23, "Ba 5d": 15, "the rest": 5}, "shares_of_the_highest_filled_state_percent": {"O 2p": 95, "Ba 5d": 1, "the rest": 4}, "shares_of_the_lowest_empty_state_percent": {"Mo 4d": 55, "Ba 5d": 23, "O 2p": 16, "the rest": 6}}, "structure": {"cell": {"a": 10.305, "c": 11.999}, "sites": [["Ba", "18f", 0.0401, 0.2692, 0.2064], ["Mo", "3a", 0, 0, 0], ["Mo", "3b", 0, 0, 0.5], ["O", "18f", 0.0249, 0.1635, 0.9059], ["O", "18f", 0.0225, 0.1674, 0.4104]], "relaxed_in": "r²SCAN", "starting_structure": "a calculated one from the Alexandria database"}, "ground_state": {"method": "r²SCAN", "program": "our DFT code", "energy_above_hull_meV_per_atom": 60, "magnetic_order": "none"}, "notes_on_the_results": {"notes": ["The highest energy at which Ba 5p holds most of the states is −10.14 eV, and the next band begins 5.85 eV above that.", "The remaining notes are on the crystal's structure and ground state.", "Another structure of this formula, one from Alexandria in space group P2_1/c, lies 37 meV per atom below the crystal."]}, "run_times": {"this_property": ["Our DFT code, r²SCAN single point with density of states, 2 runs (20 atoms, 4×4×4 k-mesh, 8×8×8 k-mesh for the density of states): 27 to 29 s each on 16 vCPUs (AMD EPYC).", "Of these, the runs added for the analysis of the shells (methods run: r²SCAN) used 7.7 vCPU-minutes.", "Of these, the runs added for the analysis of the band edges (methods run: r²SCAN) used 7.2 vCPU-minutes.", "A calculation may also rest on runs that weren't added for it."]}}